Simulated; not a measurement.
{"material": "amorphous SiO₂/largely crystalline HfO₂ with an oxide layer of 50% Ge and 50% Zr", "family": "dipole layers between amorphous silica and largely crystalline hafnia", "design": {"dopant": "Ge", "codopant": "Zr", "share": 50}, "added_cations_1e14_per_cm2": {"Ge": 3.63, "Zr": 3.63}, "method": "Learned potentials made this structure. NEP89 quenched the two films, and PET-MAD relaxed them, and then, with every mass set to 25 u, melted the middle of the stack at 5000 K, held it at 3200 K for 4.5 ps, cooled it to 1400 K in 9 ps and then to 100 K, and relaxed it. r²SCAN at 500 eV (PAW, Γ point, dipole correction) then relaxed it for up to 12 steps, towards 0.12 eV/Å. Atoms tagged 0 stayed where the potentials put them, and those tagged 2 moved as one body. The undoped stacks' and crystalline oxides' values were calculated beforehand in the DFT code, with the same PAW files. A threshold shift is the vacuum step of a blank, which is the same stack with a layer of HfO₂, less this stack's.", "check_against_measurements": "This method missed its check: for six elements, differences between mean shifts were 0.32 V off, where 0.25 was allowed and predicting no change gives 0.44. That supports a large change's direction, and not its size. The other quantities are unchecked. No measured shift was compared for Ge. No measured shift was compared for Zr.", "limits": "There is no silicon channel, gate metal or fixed charge, and the layer was put at the interface by hand. The potentials have no explicit long-range electrostatics. PET-MAD's energies favour large dipoles more than r²SCAN's do, so it probably exaggerates differences between layers. The slab's free faces can set its gap. The melt's height is fixed by an assumed volume for each oxide, which the added thickness mostly repeats.", "note": "This is one small glass. Its step scatters from glass to glass by 0.6 to 1.2 V, depending on the layer, so only the mean of many is a prediction. A state's shares are as the DFT code divides it among the atoms, and another division would give other shares.", "zero_of_the_shifts": "The blank only adds HfO₂ to HfO₂, which should shift nothing, yet its vacuum step lies 0.26 ± 0.05 V from that of the stack with no layer, for an unknown cause. So the zero of these shifts is unsure by about that much, and those from the blank were mostly more negative than the measured ones. This layer's mean shift is negative from the blank and positive from the stack with no layer, so the calculation doesn't show which way it moves a threshold.", "threshold_shift_of_all_cells_V": {"mean": -0.046, "standard_error": 0.062, "cells": 127, "mean_from_the_stack_with_no_layer": 0.218}, "r2SCAN": {"vacuum_step_hafnia_less_silica_eV": -0.654, "slab_gap_eV": 3.695, "highest_filled_state_shares": {"O": 0.95, "Si": 0.0, "Hf": 0.05, "Zr": 0.0, "Ge": 0.0}, "lowest_empty_state_shares": {"O": 0.37, "Si": 0.02, "Hf": 0.09, "Zr": 0.5, "Ge": 0.02}, "threshold_shift_V": -0.768, "largest_force_left_eV_per_angstrom": 0.098, "dopants": {"Ge": {"effective_coordination_number": 4.05, "oxygen_bond_angstrom": 1.766, "share_of_its_oxygens_on_Si": 0.38, "share_of_its_oxygens_on_Hf": 0.44}, "Zr": {"effective_coordination_number": 4.84, "oxygen_bond_angstrom": 2.063, "share_of_its_oxygens_on_Si": 0.39, "share_of_its_oxygens_on_Hf": 0.44}}, "Si_O_Si_bridges": 41, "oxygens_on_one_Si": 14, "O_O_bonds": 0}, "structure_from_the_learned_potentials": {"cell_angstrom": [10.5, 10.5, 29.0], "elements": "O O Si O O O O O O Si Si O Si Si Si O O O Si O O O Si O O O Si Si O O Si O O O Si O Si O O Si O O O O O Si O Si O Si Si O O Si Si Si O O O O O Si O O O O Si Si O O O O Hf Hf O Hf O O Hf O Hf O O Hf Hf O Hf O Hf O O O O O O Hf O O O O O Hf O Hf O O Hf Hf O O Hf O O O O O O O O O Hf O O O O Hf O O Hf Hf Hf O O Hf O Hf Hf O O O O O Hf O O O Zr O O Ge O O O O O O O Zr Zr Ge Ge Ge O Zr O O O O", "tags": "100001000111110101000100000111101001000111011101100111001001000100101010111212121111222121222211111122111121212122212122121122121111222222221122111111111111111111111111", "positions_angstrom": [[5.283, 4.248, 10.102], [2.27, 1.735, 8.306], [4.449, 5.534, 6.108], [8.019, 7.15, 5.115], [8.524, 3.012, 6.34], [0.328, 4.908, 10.459], [5.318, 6.712, 5.367], [0.569, 9.319, 8.556], [6.514, 10.289, 7.606], [2.712, 0.691, 9.486], [3.132, 7.03, 11.723], [5.919, 8.619, 9.705], [0.215, 3.007, 15.021], [9.284, 2.209, 12.583], [6.81, 8.898, 8.423], [8.853, 6.692, 12.816], [5.598, 1.404, 5.743], [8.339, 9.045, 9.043], [6.651, 0.181, 6.008], [6.735, 7.722, 7.313], [9.37, 0.597, 7.759], [4.886, 1.188, 13.27], [8.494, 4.187, 7.452], [1.124, 5.967, 8.231], [9.398, 8.479, 6.806], [2.342, 7.92, 7.084], [1.857, 1.486, 6.718], [9.506, 4.052, 10.119], [3.999, 0.986, 10.463], [3.848, 5.58, 11.917], [7.025, 4.368, 14.72], [7.057, 4.287, 8.153], [2.63, 0.597, 12.733], [2.818, 5.676, 6.014], [5.484, 4.293, 8.498], [9.65, 3.259, 13.786], [4.62, 2.615, 6.24], [8.17, 0.663, 5.571], [8.886, 5.684, 7.036], [5.868, 8.206, 11.267], [3.012, 8.163, 16.924], [6.572, 6.774, 11.54], [1.88, 10.378, 6.486], [4.282, 8.135, 11.521], [9.41, 2.749, 11.064], [1.586, 5.567, 9.711], [4.791, 5.529, 7.703], [3.896, 4.306, 10.944], [6.499, 9.326, 12.256], [1.972, 9.331, 7.719], [1.638, 6.504, 6.764], [8.302, 5.022, 10.687], [8.171, 5.163, 15.603], [7.751, 5.774, 12.034], [9.27, 1.555, 6.436], [6.573, 7.714, 5.693], [2.134, 6.906, 10.441], [0.367, 1.914, 6.159], [4.869, 4.063, 5.508], [3.656, 3.037, 11.926], [4.868, 2.918, 7.842], [9.285, 6.987, 6.154], [3.149, 9.836, 8.711], [7.186, 4.661, 13.121], [9.59, 3.572, 8.48], [6.321, 9.27, 5.221], [3.879, 1.443, 12.005], [9.541, 9.507, 8.062], [1.394, 0.498, 10.434], [3.066, 2.214, 5.921], [2.753, 4.437, 9.795], [0.346, 6.641, 5.763], [5.227, 4.587, 19.436], [8.319, 5.056, 19.658], [9.992, 0.654, 20.181], [3.107, 0.733, 22.347], [6.757, 0.683, 20.3], [8.357, 9.825, 21.869], [5.967, 9.386, 19.772], [6.606, 7.42, 23.882], [2.656, 7.82, 14.903], [7.728, 1.493, 17.768], [8.776, 6.204, 17.943], [4.772, 9.158, 16.825], [10.107, 5.98, 22.359], [3.103, 4.606, 23.832], [8.36, 3.316, 23.455], [10.45, 1.14, 12.813], [4.858, 8.568, 23.453], [4.649, 8.08, 18.904], [1.358, 7.097, 22.066], [4.856, 1.851, 22.062], [4.858, 7.099, 22.064], [3.105, 9.857, 23.815], [7.455, 9.061, 18.563], [8.304, 1.844, 19.62], [2.952, 0.485, 20.182], [3.13, 5.938, 15.239], [0.652, 7.428, 15.214], [9.925, 9.762, 17.162], [10.106, 7.419, 23.881], [3.107, 5.98, 22.359], [5.013, 2.754, 18.43], [1.083, 4.495, 19.709], [1.572, 0.626, 17.96], [9.738, 3.465, 19.376], [6.606, 5.983, 22.356], [3.391, 1.533, 18.542], [10.111, 2.166, 23.875], [2.327, 7.462, 13.006], [8.357, 8.57, 23.454], [4.123, 3.089, 15.813], [8.362, 4.575, 21.876], [1.361, 1.85, 22.057], [1.353, 9.822, 21.868], [6.542, 5.961, 20.255], [6.609, 9.862, 23.825], [1.539, 8.286, 19.342], [4.862, 9.823, 21.869], [10.112, 4.609, 23.833], [1.166, 10.104, 19.768], [3.107, 2.163, 23.882], [8.811, 7.551, 15.877], [7.063, 3.418, 19.888], [4.853, 4.573, 21.876], [4.856, 3.316, 23.457], [10.18, 1.793, 15.992], [6.608, 4.609, 23.827], [2.908, 7.04, 18.648], [8.052, 9.266, 16.671], [10.324, 6.106, 16.581], [3.12, 5.653, 20.153], [8.356, 7.099, 22.064], [10.109, 0.731, 22.349], [6.607, 2.169, 23.878], [1.357, 8.566, 23.453], [6.607, 0.734, 22.35], [3.11, 7.417, 23.885], [10.106, 9.86, 23.824], [8.358, 1.85, 22.062], [8.422, 9.634, 14.442], [2.348, 3.092, 19.117], [1.36, 3.315, 23.455], [1.357, 4.571, 21.874], [1.719, 2.564, 14.596], [6.426, 10.463, 15.886], [9.657, 8.104, 13.914], [3.97, 0.782, 16.582], [4.177, 9.19, 14.874], [1.031, 0.051, 12.072], [10.097, 5.835, 20.306], [1.196, 5.812, 18.066], [1.666, 10.328, 15.264], [6.661, 4.958, 17.942], [0.316, 9.072, 12.567], [5.764, 5.261, 15.338], [6.837, 2.823, 15.188], [6.79, 0.138, 13.674], [6.043, 1.882, 16.825], [0.561, 0.374, 16.513], [4.169, 4.825, 16.045], [7.267, 6.198, 16.811], [0.272, 4.384, 15.833], [3.158, 1.249, 14.804], [7.847, 1.508, 12.794], [4.102, 5.353, 17.754], [6.361, 7.742, 16.562], [5.1, 0.035, 18.41]]}, "structure_after_r2SCAN": {"cell_angstrom": [10.5, 10.5, 29.0], "elements": "O O Si O O O O O O Si Si O Si Si Si O O O Si O O O Si O O O Si Si O O Si O O O Si O Si O O Si O O O O O Si O Si O Si Si O O Si Si Si O O O O O Si O O O O Si Si O O O O Hf Hf O Hf O O Hf O Hf O O Hf Hf O Hf O Hf O O O O O O Hf O O O O O Hf O Hf O O Hf Hf O O Hf O O O O O O O O O Hf O O O O Hf O O Hf Hf Hf O O Hf O Hf Hf O O O O O Hf O O O Zr O O Ge O O O O O O O Zr Zr Ge Ge Ge O Zr O O O O", "tags": "100001000111110101000100000111101001000111011101100111001001000100101010111212121111222121222211111122111121212122212122121122121111222222221122111111111111111111111111", "positions_angstrom": [[5.304, 4.282, 10.099], [2.27, 1.735, 8.306], [4.449, 5.534, 6.108], [8.019, 7.15, 5.115], [8.524, 3.012, 6.34], [0.357, 4.916, 10.461], [5.318, 6.712, 5.367], [0.569, 9.319, 8.556], [6.514, 10.289, 7.606], [2.742, 0.707, 9.475], [3.125, 7.104, 11.69], [5.87, 8.661, 9.666], [0.251, 3.255, 14.913], [9.287, 2.31, 12.578], [6.81, 8.898, 8.423], [8.896, 6.791, 12.713], [5.598, 1.404, 5.743], [8.338, 9.041, 9.042], [6.651, 0.181, 6.008], [6.735, 7.722, 7.313], [9.37, 0.597, 7.759], [4.944, 1.332, 13.21], [8.494, 4.187, 7.452], [1.124, 5.967, 8.231], [9.398, 8.479, 6.806], [2.342, 7.92, 7.084], [1.857, 1.486, 6.718], [9.516, 4.095, 10.102], [4.049, 1.036, 10.411], [3.855, 5.659, 11.892], [7.047, 4.544, 14.636], [7.057, 4.287, 8.153], [2.686, 0.727, 12.704], [2.818, 5.676, 6.014], [5.484, 4.293, 8.498], [9.641, 3.439, 13.708], [4.62, 2.615, 6.24], [8.17, 0.663, 5.571], [8.886, 5.684, 7.036], [5.858, 8.288, 11.237], [3.065, 8.439, 16.799], [6.591, 6.868, 11.47], [1.88, 10.378, 6.486], [4.276, 8.209, 11.508], [9.39, 2.795, 11.038], [1.599, 5.593, 9.709], [4.791, 5.529, 7.703], [3.916, 4.38, 10.931], [6.495, 9.439, 12.17], [1.972, 9.331, 7.719], [1.638, 6.504, 6.764], [8.331, 5.108, 10.62], [8.214, 5.325, 15.489], [7.781, 5.881, 11.956], [9.27, 1.555, 6.436], [6.573, 7.714, 5.693], [2.147, 6.95, 10.396], [0.367, 1.914, 6.159], [4.869, 4.063, 5.508], [3.671, 3.104, 11.891], [4.868, 2.918, 7.842], [9.285, 6.987, 6.154], [3.149, 9.836, 8.711], [7.192, 4.784, 13.031], [9.59, 3.572, 8.48], [6.321, 9.27, 5.221], [3.936, 1.516, 11.942], [9.541, 9.507, 8.062], [1.433, 0.567, 10.426], [3.066, 2.214, 5.921], [2.784, 4.485, 9.774], [0.346, 6.641, 5.763], [5.339, 4.866, 19.341], [8.414, 5.356, 19.56], [10.098, 0.978, 20.062], [3.204, 1.072, 22.226], [6.854, 0.999, 20.178], [8.454, 10.163, 21.748], [6.05, 9.725, 19.654], [6.703, 7.758, 23.761], [2.758, 8.061, 14.787], [7.847, 1.819, 17.691], [8.868, 6.447, 17.819], [4.862, 9.386, 16.723], [10.204, 6.319, 22.238], [3.2, 4.945, 23.711], [8.457, 3.655, 23.334], [10.497, 1.291, 12.828], [4.955, 8.906, 23.332], [4.718, 8.423, 18.762], [1.455, 7.435, 21.945], [4.953, 2.19, 21.941], [4.954, 7.438, 21.943], [3.202, 10.196, 23.694], [7.531, 9.34, 18.455], [8.416, 2.168, 19.54], [3.049, 0.821, 20.046], [3.183, 6.181, 15.144], [0.729, 7.672, 15.124], [10.016, 9.954, 16.951], [10.202, 7.758, 23.76], [3.204, 6.318, 22.238], [5.08, 3.029, 18.336], [1.179, 4.814, 19.608], [1.64, 0.874, 17.828], [9.823, 3.781, 19.281], [6.703, 6.322, 22.235], [3.435, 1.837, 18.379], [10.208, 2.505, 23.754], [2.288, 7.562, 12.936], [8.454, 8.909, 23.332], [4.085, 3.37, 15.761], [8.459, 4.914, 21.755], [1.458, 2.189, 21.936], [1.45, 10.161, 21.747], [6.633, 6.281, 20.124], [6.706, 10.201, 23.704], [1.641, 8.594, 19.248], [4.959, 10.162, 21.748], [10.209, 4.947, 23.712], [1.266, 10.413, 19.669], [3.204, 2.502, 23.761], [8.881, 7.703, 15.754], [7.14, 3.722, 19.825], [4.95, 4.911, 21.755], [4.953, 3.654, 23.336], [10.287, 2.031, 15.9], [6.704, 4.948, 23.706], [2.989, 7.35, 18.541], [8.134, 9.43, 16.56], [10.442, 6.355, 16.485], [3.192, 5.962, 20.043], [8.453, 7.438, 21.943], [10.206, 1.07, 22.228], [6.704, 2.508, 23.757], [1.454, 8.905, 23.332], [6.704, 1.072, 22.229], [3.206, 7.755, 23.764], [10.203, 10.199, 23.703], [8.455, 2.189, 21.941], [8.437, 9.73, 14.331], [2.383, 3.384, 18.949], [1.457, 3.654, 23.334], [1.454, 4.91, 21.752], [1.742, 2.873, 14.403], [6.535, 10.656, 15.838], [9.697, 8.217, 13.809], [4.042, 1.015, 16.419], [4.411, 9.233, 14.744], [1.074, 0.203, 12.083], [10.191, 6.162, 20.18], [1.307, 6.106, 17.954], [1.806, 10.618, 15.131], [6.766, 5.171, 17.837], [0.344, 9.216, 12.495], [5.812, 5.482, 15.239], [6.826, 3.02, 15.122], [6.781, 0.208, 13.64], [6.144, 2.089, 16.802], [0.66, 0.59, 16.367], [4.228, 5.1, 15.974], [7.369, 6.392, 16.693], [0.333, 4.633, 15.719], [3.226, 1.651, 14.699], [7.865, 1.593, 12.805], [4.211, 5.655, 17.665], [6.463, 7.936, 16.492], [5.23, 0.358, 18.254]]}, "run_times": ["melt and quench of 2 cells with the learned potential PET-MAD, 64 runs (168 atoms): 2,109 to 6,136 s each on 4 vCPUs (AMD EPYC, Intel Xeon).", "r²SCAN relaxation, 128 runs (168 atoms): 109 to 1,569 s each on 16 vCPUs (AMD EPYC, Intel Xeon).", "HSE06 single point, 4 runs (168 atoms): 424 to 1,477 s each on 16 vCPUs (AMD EPYC, Intel Xeon)."]}